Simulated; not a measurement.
{"material": "amorphous SiO₂/largely crystalline HfO₂ with an oxide layer of Dy, at 10.9×10¹⁴ cations/cm²", "family": "thinner and thicker dipole layers between amorphous silica and largely crystalline hafnia", "design": {"dopant": "Dy", "codopant": null, "share": 50, "cations": 12}, "added_cations_1e14_per_cm2": {"Dy": 10.88}, "method": "Learned potentials made this structure. NEP89 quenched the two films, and PET-MAD relaxed them, and then, with every mass set to 25 u, melted the middle of the stack at 5000 K, held it at 3200 K for 4.5 ps, cooled it to 1400 K in 9 ps and then to 100 K, and relaxed it. r²SCAN in our DFT code at 500 eV (PAW, Γ point, dipole correction) then relaxed it for up to 12 steps, towards 0.12 eV/Å. Atoms tagged 0 stayed where the potentials put them, and those tagged 2 moved as one body. The undoped stacks' and crystalline oxides' values were calculated beforehand in our DFT code, with the same PAW files. A threshold shift is the vacuum step of a blank, which is the same stack with a layer of HfO₂, less this stack's. The learned potential is poor for open 4f shells, so it melted Y in place of Dy, and only the DFT relaxation tells the two apart. There Dy is trivalent, with its 4f electrons held in the core, so their levels are left out of the gap. The blank's layer has as many cations as this one. What HSE06 adds to the blank is taken from a blank with eight. No cell was tested for whether bonds still join the silica to the hafnia.", "check_against_measurements": "At this dose the method failed its check. With La, Al and Y, mean shifts from the blank were 0.37 V off, where predicting no shift gives 0.29, though the three came out in the measured order. From the stack with no layer, which wasn't the check's zero, they were 0.20 V off. The measured values were interpolated or scaled from other doses, and the other elements and quantities are unchecked at this one. Measured with Dy alone, in other stacks: about −0.25 V from a 1 nm cap, of which an unknown share reached the interface (Van Elshocht et al., Journal of Vacuum Science and Technology B 27, 209, 2009).", "limits": "There is no silicon channel, gate metal or fixed charge, and the layer was put at the interface by hand. The potentials have no explicit long-range electrostatics. PET-MAD's energies favour large dipoles more than r²SCAN's do, so it probably exaggerates differences between layers. The slab's free faces can set its gap. The melt's height is fixed by an assumed volume for each oxide, which the added thickness mostly repeats.", "note": "This is one small glass. Its step scatters from glass to glass by 0.6 to 1.2 V, depending on the layer, so only the mean of many is a prediction. A state's shares are as our DFT code divides it among the atoms, and another division would give other shares.", "caution": "Some of these results are doubtful; see the notes after them.", "zero_of_the_shifts": "The blank only adds HfO₂ to HfO₂, which should shift nothing, yet its vacuum step lies 0.41 ± 0.05 V from that of the stack with no layer, for an unknown cause. So the zero of these shifts is unsure by about that much, and those from the blank were mostly more negative than the measured ones.", "threshold_shift_of_all_cells_V": {"mean": -0.648, "standard_error": 0.07, "cells": 127, "mean_from_the_stack_with_no_layer": -0.243}, "r2SCAN": {"vacuum_step_hafnia_less_silica_eV": -1.312, "slab_gap_eV": 3.603, "highest_filled_state_shares": {"Si": 0.0, "O": 0.94, "Hf": 0.02, "Dy": 0.04}, "lowest_empty_state_shares": {"Si": 0.0, "O": 0.49, "Hf": 0.32, "Dy": 0.18}, "threshold_shift_V": -0.346, "largest_force_left_eV_per_angstrom": 0.541, "dopants": {"Dy": {"effective_coordination_number": 5.19, "oxygen_bond_angstrom": 2.265, "share_of_its_oxygens_on_Si": 0.3, "share_of_its_oxygens_on_Hf": 0.73}}, "Si_O_Si_bridges": 43, "oxygens_on_one_Si": 10, "O_O_bonds": 0}, "structure_from_the_learned_potentials": {"cell_angstrom": [10.5, 10.5, 30.0], "elements": "Si O Si Si Si O O O O Si O O Si O O O O O Si O O Si O O Si Si O Si O Si O O O O Si O O Si O Si O O O Si Si O Si Si Si O Si O O O Si O O O O O O O O Si O O O O O Si O O Hf O Hf O O O O O O Hf O O O Hf Hf O Hf O O Hf Hf Hf O O Hf O Hf O O Hf Hf Hf O Hf O O O Hf O O Hf Hf Hf O O O O O O Hf O O Hf O O O O O O O O O O Hf O O Hf Hf O O O O Dy Dy Dy Dy O O O O Dy Dy Dy Dy Dy O Dy O Dy O O O O O O O O O Dy O O O", "tags": "000010011100010000011100110110011101101110000110110000111001101111001000221212122212212122222111211121122122221122122121122111222221111112111111111111111111111111111111111111", "positions_angstrom": [[8.664, 9.329, 6.111], [10.185, 8.838, 6.05], [7.684, 6.596, 5.964], [7.259, 2.282, 8.39], [7.791, 0.022, 13.066], [2.057, 10.131, 6.032], [5.978, 1.662, 7.596], [2.96, 5.348, 11.023], [3.863, 7.766, 11.744], [1.835, 1.773, 8.924], [9.453, 3.037, 5.117], [3.985, 9.291, 7.507], [4.941, 5.082, 6.137], [0.672, 0.592, 8.969], [10.035, 4.465, 7.366], [1.264, 8.725, 8.095], [8.048, 9.364, 7.631], [1.68, 3.224, 8.163], [7.469, 8.053, 8.43], [3.892, 0.111, 12.204], [3.539, 7.316, 9.258], [5.724, 8.699, 14.293], [6.226, 5.941, 5.621], [8.746, 0.332, 5.5], [5.471, 4.49, 9.118], [3.958, 6.511, 10.589], [8.416, 2.32, 7.274], [8.324, 2.299, 11.194], [4.76, 3.31, 9.944], [5.539, 1.998, 6.05], [4.389, 0.881, 5.78], [1.095, 6.383, 12.415], [7.402, 1.495, 12.366], [7.69, 1.633, 9.807], [3.386, 0.126, 6.821], [1.998, 2.061, 10.528], [0.631, 5.078, 9.844], [2.026, 5.938, 5.984], [4.295, 2.206, 13.872], [3.645, 9.413, 11.203], [6.919, 3.882, 8.673], [6.88, 1.986, 5.127], [7.811, 8.13, 5.362], [4.512, 8.522, 8.808], [0.859, 4.606, 8.28], [9.887, 1.932, 11.329], [0.937, 2.227, 11.809], [1.22, 8.806, 6.474], [1.346, 5.198, 11.343], [5.431, 5.802, 10.28], [9.922, 4.499, 5.737], [8.8, 5.603, 5.342], [1.813, 5.718, 7.585], [5.887, 7.891, 8.289], [8.959, 8.413, 11.102], [0.982, 3.827, 12.122], [6.333, 9.865, 13.342], [4.932, 5.23, 7.74], [3.539, 5.602, 5.518], [2.192, 9.49, 10.501], [1.365, 1.34, 13.053], [0.9, 5.006, 5.221], [4.787, 9.517, 10.049], [0.95, 9.542, 9.447], [7.83, 7.987, 9.995], [8.96, 7.199, 12.158], [4.967, 3.49, 5.826], [1.839, 7.519, 5.731], [6.127, 3.943, 15.88], [8.409, 1.913, 5.703], [7.998, 6.759, 7.578], [3.024, 1.074, 8.065], [6.079, 5.298, 23.357], [7.191, 3.548, 23.067], [2.736, 1.347, 17.945], [9.912, 0.046, 22.869], [3.348, 2.785, 19.054], [7.522, 1.799, 24.881], [0.828, 5.232, 21.229], [4.713, 1.796, 24.833], [9.911, 3.541, 22.865], [3.415, 0.045, 24.456], [1.582, 0.233, 19.276], [1.943, 0.045, 23.064], [7.192, 0.05, 23.067], [1.786, 8.631, 16.833], [0.827, 1.795, 23.346], [1.576, 2.442, 16.748], [0.829, 8.795, 23.349], [2.271, 8.796, 24.879], [2.27, 1.798, 24.872], [8.667, 3.545, 24.454], [0.829, 5.294, 23.347], [10.028, 3.496, 20.668], [9.011, 1.598, 20.211], [8.773, 9.451, 20.503], [6.08, 8.8, 23.355], [2.793, 4.844, 14.246], [9.06, 7.538, 20.974], [5.753, 1.677, 21.226], [4.663, 0.048, 22.873], [4.542, 4.063, 14.559], [1.668, 6.785, 20.199], [8.666, 0.048, 24.456], [7.524, 5.296, 24.883], [10.35, 3.31, 16.921], [9.965, 1.796, 24.825], [4.713, 5.297, 24.832], [1.941, 7.045, 23.065], [6.077, 1.799, 23.356], [4.587, 6.022, 15.655], [10.451, 3.84, 18.771], [3.416, 7.044, 24.457], [3.413, 3.545, 24.456], [10.468, 0.177, 20.576], [9.91, 7.044, 22.865], [4.713, 8.795, 24.829], [4.41, 0.027, 18.971], [2.27, 5.295, 24.878], [2.323, 10.422, 16.319], [8.886, 7.488, 15.809], [8.669, 7.046, 24.457], [7.523, 8.802, 24.882], [8.791, 2.107, 16.77], [7.203, 5.308, 19.412], [5.826, 5.305, 21.208], [4.662, 7.046, 22.872], [9.965, 5.294, 24.822], [4.662, 3.546, 22.874], [1.942, 3.547, 23.06], [9.965, 8.791, 24.825], [10.353, 8.802, 17.404], [3.207, 8.135, 20.54], [5.676, 9.021, 21.168], [6.311, 3.548, 18.988], [5.073, 9.822, 17.206], [8.593, 4.853, 20.74], [7.191, 7.049, 23.072], [5.029, 7.109, 20.601], [9.935, 6.667, 17.41], [7.277, 7.205, 20.282], [0.649, 8.664, 21.219], [6.946, 10.473, 17.897], [5.542, 6.488, 18.687], [8.559, 9.714, 16.362], [4.646, 3.508, 20.57], [2.998, 0.581, 14.232], [10.059, 6.417, 14.079], [4.636, 1.16, 16.617], [6.058, 7.227, 13.719], [4.138, 8.996, 14.527], [6.408, 8.837, 15.818], [5.151, 2.343, 11.846], [3.738, 6.036, 17.653], [7.17, 5.671, 12.232], [7.028, 0.25, 20.206], [3.108, 6.879, 13.928], [10.26, 8.803, 10.232], [6.649, 2.37, 17.185], [8.538, 9.771, 11.857], [6.941, 6.107, 15.703], [8.18, 5.378, 14.089], [1.621, 6.8, 18.072], [0.826, 1.871, 21.296], [10.454, 5.18, 16.119], [3.741, 8.258, 17.387], [3.381, 5.687, 19.986], [7.872, 3.808, 11.357], [10.081, 6.893, 19.472], [1.437, 7.647, 15.164], [3.61, 10.189, 20.902], [5.435, 4.359, 12.847], [8.614, 0.048, 14.423], [8.165, 5.702, 17.688]]}, "structure_after_r2SCAN": {"cell_angstrom": [10.5, 10.5, 30.0], "elements": "Si O Si Si Si O O O O Si O O Si O O O O O Si O O Si O O Si Si O Si O Si O O O O Si O O Si O Si O O O Si Si O Si Si Si O Si O O O Si O O O O O O O O Si O O O O O Si O O Hf O Hf O O O O O O Hf O O O Hf Hf O Hf O O Hf Hf Hf O O Hf O Hf O O Hf Hf Hf O Hf O O O Hf O O Hf Hf Hf O O O O O O Hf O O Hf O O O O O O O O O O Hf O O Hf Hf O O O O Dy Dy Dy Dy O O O O Dy Dy Dy Dy Dy O Dy O Dy O O O O O O O O O Dy O O O", "tags": "000010011100010000011100110110011101101110000110110000111001101111001000221212122212212122222111211121122122221122122121122111222221111112111111111111111111111111111111111111", "positions_angstrom": [[8.664, 9.329, 6.111], [10.185, 8.838, 6.05], [7.684, 6.596, 5.964], [7.259, 2.282, 8.39], [7.802, 0.02, 13.001], [2.057, 10.131, 6.032], [5.978, 1.662, 7.596], [2.977, 5.287, 10.935], [3.802, 7.71, 11.73], [1.837, 1.777, 8.911], [9.453, 3.037, 5.117], [3.985, 9.291, 7.507], [4.941, 5.082, 6.137], [0.662, 0.611, 8.941], [10.035, 4.465, 7.366], [1.264, 8.725, 8.095], [8.048, 9.364, 7.631], [1.68, 3.224, 8.163], [7.469, 8.053, 8.43], [3.797, 0.012, 12.254], [3.539, 7.307, 9.237], [5.755, 8.676, 14.083], [6.226, 5.941, 5.621], [8.746, 0.332, 5.5], [5.476, 4.492, 9.087], [3.953, 6.491, 10.564], [8.416, 2.32, 7.274], [8.286, 2.313, 11.148], [4.726, 3.311, 9.859], [5.539, 1.998, 6.05], [4.389, 0.881, 5.78], [1.202, 6.337, 12.431], [7.479, 1.528, 12.39], [7.647, 1.595, 9.794], [3.386, 0.126, 6.821], [2.001, 2.071, 10.505], [0.61, 5.068, 9.849], [2.026, 5.938, 5.984], [4.074, 2.382, 13.547], [3.591, 9.362, 11.214], [6.928, 3.885, 8.65], [6.88, 1.986, 5.127], [7.811, 8.13, 5.362], [4.512, 8.522, 8.808], [0.859, 4.606, 8.28], [9.869, 2.088, 11.18], [0.912, 2.241, 11.744], [1.22, 8.806, 6.474], [1.386, 5.178, 11.314], [5.435, 5.804, 10.229], [9.922, 4.499, 5.737], [8.8, 5.603, 5.342], [1.813, 5.718, 7.585], [5.887, 7.891, 8.289], [8.946, 8.431, 11.041], [1.041, 3.826, 12.139], [6.292, 10.01, 13.318], [4.932, 5.23, 7.74], [3.539, 5.602, 5.518], [2.154, 9.466, 10.483], [1.183, 1.282, 12.965], [0.9, 5.006, 5.221], [4.749, 9.493, 10.072], [0.939, 9.565, 9.421], [7.803, 7.921, 9.99], [9.039, 7.212, 12.073], [4.967, 3.49, 5.826], [1.839, 7.519, 5.731], [6.012, 3.913, 15.649], [8.409, 1.913, 5.703], [7.998, 6.759, 7.578], [3.024, 1.074, 8.065], [5.828, 5.017, 22.793], [6.94, 3.268, 22.503], [2.741, 1.351, 17.441], [9.661, -0.235, 22.305], [3.325, 3.16, 17.992], [7.271, 1.518, 24.317], [0.632, 4.87, 20.71], [4.462, 1.515, 24.269], [9.66, 3.26, 22.301], [3.164, -0.235, 23.892], [1.543, 0.038, 18.714], [1.692, -0.236, 22.5], [6.942, -0.23, 22.503], [1.69, 8.579, 16.973], [0.577, 1.514, 22.782], [1.411, 1.946, 16.046], [0.578, 8.515, 22.784], [2.02, 8.516, 24.314], [2.019, 1.517, 24.308], [8.416, 3.265, 23.89], [0.578, 5.014, 22.783], [9.872, 3.188, 20.113], [8.836, 1.308, 19.624], [8.51, 9.208, 19.95], [5.829, 8.519, 22.791], [2.665, 4.907, 14.943], [8.694, 7.33, 20.478], [5.4, 1.425, 20.709], [4.412, -0.232, 22.309], [4.46, 4.122, 14.452], [1.452, 6.547, 19.89], [8.416, -0.233, 23.892], [7.273, 5.016, 24.319], [10.291, 3.049, 16.364], [9.714, 1.516, 24.261], [4.463, 5.016, 24.267], [1.69, 6.765, 22.501], [5.826, 1.518, 22.792], [4.669, 6.178, 15.303], [10.545, 3.374, 18.244], [3.165, 6.764, 23.893], [3.162, 3.265, 23.892], [10.285, -0.125, 19.921], [9.659, 6.764, 22.301], [4.462, 8.514, 24.264], [4.24, 0.129, 18.448], [2.019, 5.015, 24.313], [2.63, 10.131, 16.162], [8.864, 7.432, 15.614], [8.418, 6.765, 23.892], [7.272, 8.521, 24.318], [8.695, 1.914, 16.341], [7.0, 4.939, 18.893], [5.631, 5.009, 20.672], [4.411, 6.765, 22.308], [9.714, 5.013, 24.258], [4.411, 3.265, 22.309], [1.691, 3.267, 22.496], [9.714, 8.51, 24.26], [10.209, 8.762, 17.432], [2.99, 7.918, 20.055], [5.461, 8.766, 20.563], [6.232, 3.087, 18.609], [4.752, 9.638, 16.668], [8.412, 4.49, 20.175], [6.94, 6.768, 22.508], [4.788, 6.816, 19.977], [9.851, 6.482, 17.114], [7.004, 6.902, 19.638], [0.438, 8.448, 20.672], [6.699, 10.386, 17.453], [5.252, 5.85, 18.164], [8.476, 9.61, 16.242], [4.435, 3.314, 19.97], [2.896, 0.709, 14.135], [10.006, 6.378, 13.943], [4.504, 1.152, 16.092], [6.165, 7.328, 13.343], [4.191, 8.962, 14.481], [6.396, 8.638, 15.623], [5.273, 2.526, 11.768], [3.366, 5.442, 17.169], [7.152, 5.773, 12.041], [6.8, 0.118, 19.678], [3.004, 6.93, 14.033], [10.208, 8.856, 10.155], [6.529, 2.13, 16.722], [8.436, 9.776, 11.732], [6.871, 6.105, 15.483], [8.131, 5.345, 13.875], [1.453, 6.58, 17.806], [0.631, 1.54, 20.726], [10.345, 5.013, 15.807], [3.681, 8.028, 17.292], [3.159, 5.448, 19.633], [7.634, 3.76, 11.28], [9.86, 6.588, 19.15], [1.341, 7.668, 15.238], [3.459, 9.965, 20.344], [5.324, 4.547, 12.74], [8.694, -0.099, 14.298], [8.086, 5.465, 17.296]]}, "notes_on_the_results": {"known_limit": "Where our DFT code holds a lanthanide's 4f shell in the core, it uses pslibrary's PAW files with an added f projector. That projector was set by agreement with VASP, so a repeat in VASP isn't wholly independent. "}, "run_times": ["melt and quench of 2 cells with the learned potential PET-MAD, 64 runs (174 atoms): 2,479 to 5,408 s each on 4 vCPUs (AMD EPYC, Intel Xeon).", "r²SCAN relaxation in our DFT code, 127 runs (174 atoms): 151 to 1,354 s each on 16 vCPUs (AMD EPYC, Intel Xeon).", "HSE06 single point in our DFT code, 4 runs (174 atoms): 646 to 1,273 s each on 16 vCPUs (AMD EPYC, Intel Xeon)."]}